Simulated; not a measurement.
{"formula": "Cu0.9Ag0.1InTe2", "space_group": "I-42d", "property": "random alloy", "of": {"alloy": "Cu1-xAgxInTe2", "x": 0.1}, "method": {"name": "r²SCAN+rVV10 on a special quasirandom cell of 80 atoms, at 0 K and without the entropy of mixing; the gap is HSE06's without spin–orbit coupling, self-consistent on one k-point, plus what a dense mesh adds in the end members, and with degenerate band edges averaged", "program": "The DFT code, and icet 4.0 for the arrangement", "known_error": "In our tests on 14 alloys of tetrahedral semiconductors, the gap (with spin–orbit coupling, where that was calculated) was on average 0.2 eV narrower than the measured one (mostly at low temperature); and six alloys' interaction parameters lay on average 0.03 eV from those fitted to phase diagrams, usually above."}, "notes": ["The gap with spin–orbit coupling is HSE06's, less the 0.18 eV that the coupling takes from the end members' gaps in r²SCAN+rVV10, in proportion.", "In our tests two codes' mixing energies differed by up to 1.3 meV per atom, which here would be 0.06 eV in the interaction parameter.", "The cell holds only 2 Ag atoms, so it is a rough stand-in for a random alloy, above all for the bowing.", "The distances are means over each shared site's 4 nearest atoms.", "The formation energy is relative to fcc Ag, fcc Cu, fcc In and trigonal Te."], "structure": {"cell": {"a": 6.221, "c": 12.467}, "sites": [[{"Cu": 0.9, "Ag": 0.1}, "4a", 0, 0, 0], ["In", "4b", 0, 0, 0.5], ["Te", "8d", 0.2186, 0.25, 0.125]], "relaxed_in": "r²SCAN+rVV10", "starting_structure": "one between the relaxed CuInTe2 and AgInTe2, both begun in the structure of CuInTe2, which is a measured one from the Crystallography Open Database"}, "values": {"band_gap_eV": 1.01, "band_gap_with_spin_orbit_eV": 0.83, "gap_type": "direct", "valence_top_at": "Γ", "conduction_bottom_at": "Γ", "bowing_at_this_x_eV": 0.13, "end_members_gaps_in_this_structure_eV": {"CuInTe2": 1.02, "AgInTe2": 0.99}, "mixing_energy_meV_per_atom": 1.7, "interaction_parameter_eV_per_shared_site": 0.075, "formation_energy_eV_per_atom": -0.33, "density_g_per_cm3": 6.03, "volume_Å3_per_atom": 30.16, "volume_above_vegards_law_percent": 0.0, "mean_nearest_neighbour_distances_Å": {"Cu–Te": 2.57, "Ag–Te": 2.74}}, "ground_state": {"method": "r²SCAN+rVV10", "program": "dft", "energy_above_hull_meV_per_atom": 2}, "notes_on_the_results": {"notes": ["The structure is the supercell's average, in CuInTe2's symmetry, and the atoms lie up to 0.18 Å from its sites. A learned potential took the relaxation's first steps, and DFT finished it."]}, "run_times": {"this_property": ["r²SCAN+rVV10 single point, 4 runs (8 atoms): from 10 s (75 k-points) to 15 s (6×6×6 k-mesh) on 4 vCPUs (AMD EPYC), summing to 52 s.", "r²SCAN+rVV10 relaxation (8 atoms, 75 k-points, 5 steps): 15 s on 4 vCPUs (AMD EPYC).", "r²SCAN+rVV10 single point with band energies, 2 runs (8 atoms, 5×5×5 k-mesh): 13 s (bands at 3 k-points) and 25 s (bands at 61 k-points) on 4 vCPUs (AMD EPYC).", "r²SCAN+rVV10+SOC single point with band energies, 2 runs (8 atoms, 75 k-points): 14 s (bands at 9 k-points) and 21 s (with a search for the band edges over many further k-points) on 16 vCPUs.", "The learned potential PET-MAD, first guess at the structure, which DFT may not use (8 atoms): 9 s on 4 vCPUs (AMD EPYC).", "r²SCAN+rVV10 single point, 7 runs (8 atoms): from 13 s (147 k-points) to 21 s (80 k-points) on 4 vCPUs (Intel Xeon), summing to 1.9 min.", "r²SCAN+rVV10 relaxation, 2 runs (8 atoms): 12 s (36 k-points, 4 steps) and 17 s (75 k-points, 6 steps) on 4 vCPUs (Intel Xeon).", "r²SCAN+rVV10 relaxation (80 atoms, 2×2×2 k-mesh, 5 steps): 1.9 min on 16 vCPUs (Intel Xeon).", "r²SCAN+rVV10 single point with band energies, 2 runs: 5 s (8 atoms, 5×5×5 k-mesh, bands at 61 k-points) and 14 s (80 atoms, 1 k-point, bands at 1 k-point) on 16 vCPUs (AMD EPYC).", "r²SCAN+rVV10 single point with band energies, 3 runs (8 atoms): from 8 s (10 k-points, bands at 2 k-points) to 11 s (5×5×5 k-mesh, bands at 3 k-points) on 4 vCPUs (Intel Xeon), summing to 28 s.", "The learned potential PET-MAD, relaxations of the shaken end members, with the choice of their supercell (80 atoms): 46 s on 4 vCPUs (AMD EPYC).", "HSE06 single point with band energies, 4 runs (8 atoms, bands at 2 k-points): from 11 s (10 k-points) to 38 s (75 k-points) on 16 vCPUs, summing to 79 s.", "icet and the learned potential PET-MAD, search for a special quasirandom structure, and its relaxation to start DFT from (80 atoms): 53 s on 4 vCPUs (AMD EPYC).", "r²SCAN+rVV10+SOC single point with band energies, 2 runs (8 atoms, 10 k-points, bands at 2 k-points): 23 to 25 s each on 4 vCPUs (Intel Xeon).", "HSE06 single point with unfolded bands (80 atoms, 1 k-point, bands at 1 k-point): 20 min on 32 vCPUs (Intel Xeon).", "Together these used 12 vCPU-hours.", "Of these, the runs added for a random alloy's supercell (methods run: r²SCAN+rVV10, a learned potential, HSE06, r²SCAN+rVV10+SOC) used 12 vCPU-hours.", "A calculation may also rest on runs that weren't added for it.", "Its runs, timed or not, include those on its pure end members."]}}